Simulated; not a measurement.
{"formula": "VRh2Ir", "space_group": "Ama2", "property": "orbital make-up of the electronic states", "method": {"name": "r²SCAN, with Löwdin's projections of the states", "program": "our DFT code", "known_error": "In our tests on 61 crystals, our DFT code and VASP agreed within 0.05 eV on a centre and 1 point on a share nine times in ten, but another choice of orbitals often changes a share by 10 to 60% of itself, and typically moves a centre by 0.1 eV, or by 0.3 for an early metal's d and 0.7 for a metal's p."}, "notes": ["Our DFT code projects the states on free atoms' orbitals, made orthogonal by Löwdin's method, and our own script averages over energy, so counts and shares are approximate.", "A shell's centre is the mean energy of the middle 80% of its filled states, over all its element's atoms, and its marks are the means around their 10% and 90% points. Its count includes its share of the bonds, so a formally empty shell has one too.", "Energies are from the Fermi level, and states are counted down to −12 eV, or −17 for V 3d. A shell may have gaps between its marks, so its centre is a mean and needn't be a level. Weight in a distant band can pull a mark far out, and the centre too.", "Densities of states are of both spins, and are converged to about 5%, except beside narrow peaks and in dips. Those at the Fermi level are averaged over about 0.1 eV, so beside a steep edge they take in its tail.", "The rest of the states lies in shells that aren't named, such as most elements' outer s, or in no orbital, as between the atoms. Most metals' empty p shells aren't projected on, so their neighbours' counts and shares take in part of that weight.", "These states are calculated without spin–orbit coupling, which would split Ir 5d."], "values": {"filled_shells": {"V 3d": {"electrons_per_atom": 3.8, "centre_eV": -2.31, "lower_mark_eV": -5.4, "upper_mark_eV": -0.5}, "Rh 4d": {"electrons_per_atom": 8.2, "centre_eV": -3.3, "lower_mark_eV": -5.7, "upper_mark_eV": -1.0}, "Ir 5d": {"electrons_per_atom": 7.8, "centre_eV": -3.71, "lower_mark_eV": -6.0, "upper_mark_eV": -1.1}}, "states_at_the_fermi_level_per_eV_per_atom": 0.49, "mean_states_per_eV_per_atom_in_ranges_from_the_fermi_level": {"−1.5 to 0 eV": 1.0, "−0.3 to 0 eV": 0.54, "0 to 0.3 eV": 0.51, "0 to 1.5 eV": 1.11}, "shares_at_the_fermi_level_percent": {"Rh 4d": 49, "V 3d": 20, "Ir 5d": 20, "the rest": 11}, "states_at_the_fermi_level_per_eV_per_atom_of_its_element": {"V 3d": 0.4, "Rh 4d": 0.47, "Ir 5d": 0.38}}, "structure": {"cell": {"a": 4.297, "b": 9.327, "c": 5.402}, "sites": [["V", "4b", 0.25, 0.1658, 0], ["Rh", "4b", 0.25, 0.1674, 0.5012], ["Rh", "4b", 0.25, 0.4164, 0.2509], ["Ir", "4b", 0.25, 0.4159, 0.7492]], "relaxed_in": "r²SCAN", "starting_structure": "a calculated one from the Open Quantum Materials Database"}, "ground_state": {"method": "r²SCAN", "program": "our DFT code", "energy_above_hull_meV_per_atom": 0, "magnetic_order": "none"}, "notes_on_the_results": {"notes": ["Within 1.5 eV of the Fermi level the density of states, per eV and atom and averaged over about 0.1 eV, is highest (1.71) at +0.90 eV. Within 1.5 eV of the Fermi level it is lowest (0.49) at the Fermi level."]}, "run_times": {"this_property": ["Our DFT code, r²SCAN single point with density of states (8 atoms, 8×8×8 k-mesh, 2,940-point k-mesh for the density of states): 43 s on 16 vCPUs (AMD EPYC)."]}}